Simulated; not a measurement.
{"formula": "Ga3AlAs4", "space_group": "P-43m", "property": "a dopant's or impurity's charge states, levels and formation energy", "of": {"defect": "Ce on Ga's site"}, "series": ["Guests on Ga's site in Ga3AlAs4 (P-43m)", "Ce on Ga's site in different crystals"], "results": {"r²SCAN": {"method": {"name": "r²SCAN supercell at one k-point, searched from several starting structures in PBEsol, corrected for its size, and set against HSE06's band edges, with the energies of the states that are stable or nearly so from a larger supercell of 96 atoms at four k-points", "program": "VASP 6.6.1 for the supercells and the alignment of the band edges, and our DFT code for the host's permittivities, gap in HSE06 and competing phases, with our own scripts for the search, the relaxations and the size correction", "known_error": "Levels of a 4f shell weren't checked against measurement. In r²SCAN, Eu's lay 1.1 and 2.9 eV nearer the valence band, in two crystals, than an empirical model of spectra puts them. Formation energies were checked only for 8 interstitial 3d metals in Si, and were 0.43 eV (16%) from measured ones on average, and mostly too low.", "formation_energies": "They are VASP's, all lowered by 0.02 eV, which is our DFT code's difference from it on single points at a charge of 0, each with its own elements. That is because VASP's PAW files here are lighter."}, "values": {"host_band_gap_in_HSE06_eV": 1.67, "stable_charges": [1, 0], "transition_levels": [{"charges": "+1/0", "above_valence_band_eV": 0.26, "below_conduction_band_eV": 1.41}], "formation_energy_with_fermi_level_at_valence_band_top_eV": {"+2": 3.16, "+1": 2.6, "0": 2.86, "-1": 4.89}, "formation_energy_with_fermi_level_in_mid_gap_eV": 2.86, "growth_for_these_energies": {"favours_the_defect": "most", "chemical_potentials_from_elements_at_0_K_eV": {"Ce": -2.63, "Ga": 0.0}, "in_equilibrium_with": ["solid GaAs from the Materials Project", "solid CeAs from the Materials Project"]}, "unpaired_electrons": {"+1": 0, "0": 1}, "further_charges_may_be_stable": true}, "bader_charges": {"method": "Bader's partition of r²SCAN's density in our DFT code, on VASP's structures and spins, in units of e. They are usually much smaller than formal charges.", "by_the_cell's_charge": {"+1": {"guest": 1.63, "atom_that_it_replaces": 0.77, "nearest_neighbours": [{"element": "Ga", "count": 2, "mean_charge": 0.67, "in_the_perfect_crystal": 0.77}, {"element": "Al", "count": 1, "mean_charge": 2.04, "in_the_perfect_crystal": 2.1}, {"element": "As", "count": 3, "mean_charge": -1.19, "in_the_perfect_crystal": -1.1}]}, "0": {"guest": 1.59, "atom_that_it_replaces": 0.77, "nearest_neighbours": [{"element": "Ga", "count": 2, "mean_charge": 0.69, "in_the_perfect_crystal": 0.77}, {"element": "As", "count": 4, "mean_charge": -1.27, "in_the_perfect_crystal": -1.1}]}}}, "second_code": {"method": "Our DFT code repeated the stable states in r²SCAN as single points on VASP's structures and spins, with its own PAW files and its own energies of the elements. It then searched each for a lower electronic state, with the spin free and the atoms held. The structures, the band edges, any change in a larger supercell and any hydrogen-like estimate are taken from the first calculation, so those aren't checked.", "levels_above_valence_band": {"(+1/0)": {"VASP_eV": 0.26, "dft_eV": 0.23, "difference_as_percent_of_the_gap": -2.0}}, "formation_energy_from_the_elements_in_mid_gap": {"VASP_eV": 0.25, "dft_eV": 0.23, "difference_as_percent": -9.1}, "search_by_charge": {"+1": "It found no state more than 0.05 eV lower.", "0": "It found no state more than 0.05 eV lower."}}, "g0w0": {"method": "Our DFT code ran G₀W₀ from r²SCAN, without spin–orbit coupling, on the host's own cell, with a k-mesh of 3×3×3, and on the defect's closed shells, with the supercell's 48 sites and one k-point. A closed shell's quasiparticle gives the level with the atoms held, and our own code corrects that for the cell's size, taking its charge as a point. VASP's energy of the relaxation that follows is added where an electron leaves, and subtracted where one arrives. A level that takes several electrons at once is the mean of its steps. These levels weren't converged in the cell's size or checked against measurements, and a d or f level can depend strongly on the functional from which G₀W₀ starts.", "host's_gap_eV": 1.77, "levels": {"(+1/0)": {"r²SCAN's_level_as_percent_of_HSE06's_gap": 16, "doubt": "Our DFT code warned of this quasiparticle, or it mixes several of r²SCAN's orbitals.", "G₀W₀'s_level_above_its_valence_band_eV": 0.54, "as_percent_of_its_gap": 31, "steps": [{"from_charge": 1, "to_charge": 0, "change_in_a_larger_supercell_eV": 0.1}]}}}}, "HSE06": {"method": {"name": "HSE06 supercell at one k-point, with the atoms relaxed from where r²SCAN left them after a search in PBEsol, and also from where the other hybrid did, and corrected for its size, with r²SCAN's changes of energy in a larger supercell of 96 atoms at four k-points", "program": "Our DFT code, after the semilocal runs in VASP 6.6.1, with our own scripts for the search, the relaxations and the size correction", "known_error": "Levels of a 4f shell weren't checked against measurement. In r²SCAN, Eu's lay 1.1 and 2.9 eV nearer the valence band, in two crystals, than an empirical model of spectra puts them."}, "values": {"host_band_gap_eV": 1.67, "stable_charges": [0], "transition_levels": []}, "second_code": {"method": "For a random sample, VASP repeated this study in HSE06 with its own PAW files, from the same structures of r²SCAN's, which it relaxed. It shares the host's gap, the step from the supercell's k-point to the valence-band top, the permittivity and r²SCAN's changes in a larger supercell. It tried only the spins that r²SCAN had, and made no search for a lower state.", "formation_energy_from_the_elements_in_mid_gap": {"dft_eV": -0.47, "VASP_eV": -0.6, "difference_as_percent": -27.0}, "result": "Neither code has a settled deep level."}}, "DD-RSH-CAM": {"method": {"name": "DD-RSH-CAM supercell at one k-point, with the atoms relaxed from where r²SCAN left them after a search in PBEsol, and also from where the other hybrid did, and corrected for its size, with r²SCAN's changes of energy in a larger supercell of 96 atoms at four k-points", "program": "Our DFT code, after the semilocal runs in VASP 6.6.1, with our own scripts for the search, the relaxations and the size correction", "known_error": "Levels of a 4f shell weren't checked against measurement. In r²SCAN, Eu's lay 1.1 and 2.9 eV nearer the valence band, in two crystals, than an empirical model of spectra puts them."}, "values": {"host_band_gap_eV": 1.89, "stable_charges": [1, 0], "transition_levels": [{"charges": "+1/0", "above_valence_band_eV": 0.03, "below_conduction_band_eV": 1.86}]}, "second_code": {"method": "For a random sample, VASP repeated this study in DD-RSH-CAM with its own PAW files, from the same structures of r²SCAN's, which it relaxed. It shares the host's gap, the step from the supercell's k-point to the valence-band top, the permittivity and r²SCAN's changes in a larger supercell. It tried only the spins that r²SCAN had, and made no search for a lower state."}}}, "formation_energy_from_the_elements_in_mid_gap": {"about": "The guest comes from its element at 0 K, and any atom that it replaces returns to its own, so no compound limits their chemical potentials. The Fermi level is in the middle of HSE06's gap, and each method has its own lowest charge there. The elements have r²SCAN's structures and magnetic orders in each method, but for weak moments and moves worth under 0.05 eV, and any change that r²SCAN found in a larger supercell is added in each. Unless it's noted otherwise, the r²SCAN and rev-vdW-DF2 values are VASP's, shifted by our DFT code's difference from it on single points in r²SCAN. The HSE06 value comes from the same code and supercells as its levels, with no dispersion forces. The rev-vdW-DF2 value comes from single points in VASP on r²SCAN's structures and spins, at each charge within 0.5 eV of the lowest in r²SCAN. HSE06's and rev-vdW-DF2's formation energies haven't been checked against measurements. HSE06's value rests on elemental Ce, and a hybrid is poorly suited to a metal with partly filled d bands.", "r²SCAN": {"program": "VASP, shifted towards our DFT code", "charge": 0, "energy_eV": 0.23}, "HSE06": {"program": "our DFT code", "charge": 0, "energy_eV": -0.47, "by_charge_with_fermi_level_at_valence_band_top_eV": {"0": -0.47}}, "rev-vdW-DF2": {"program": "VASP, shifted towards our DFT code", "charge": 0, "energy_eV": 0.81}, "agreement": {"on_the_sign": "they disagree", "spread_eV": 1.28, "spread_as_percent_of_the_mean_size": 254}}, "explaining_quantities": {"about": "These are for the first supercell, and the charges that came out stable, except those whose energy is only an estimate. Each functional relaxes from the last one's structure, and stops once it's predicted to gain under 8 meV more (16 in r²SCAN, after its first step), so distances may be a few hundredths of an Å off its own minimum, or still the last one's. One k-point can split bonds that should be equal, by as much as 6% for a soft centre in a narrow gap, and so a splitting of that size doesn't show a real distortion. A guest's move off its site may be false too. Orbitals are Kohn–Sham ones at the supercell's one k-point, which misses the band edges, and count from that functional's own valence-band top with no correction for the cell's charge, so they aren't transition levels. The nearest atoms needn't all be bonded.", "host_band_edges_on_r²SCAN's_structure_with_the_mean_potentials_aligned": {"r²SCAN": {"valence_band_top_eV": 0.0, "conduction_band_bottom_eV": 1.28}, "HSE06": {"valence_band_top_eV": -0.18, "conduction_band_bottom_eV": 1.49}}, "host_static_permittivity_in_r²SCAN_principal_values": [12.6, 12.6, 12.6], "r²SCAN": {"moments_and_shares": "within VASP's atomic spheres", "nearest_atoms_of_the_replaced_atom_Å": {"As": [2.46, 2.46, 2.46, 2.46]}, "by_charge": {"+1": {"nearest_atoms_Å": {"As": [2.72, 2.72, 2.73], "Ga": [3.16, 3.16], "Al": [3.22]}, "guest_off_its_site_Å": 1.37, "largest_move_of_a_host_atom_Å": 0.38, "the_cell's_moment_μB": 0, "highest_filled_orbital": {"eV": -0.56, "percent_on_the_guest": 18}, "lowest_empty_orbital": {"eV": 0.3, "percent_on_the_guest": 95}}, "0": {"nearest_atoms_Å": {"As": [2.76, 2.76, 2.77, 3.21], "Ga": [3.31, 3.32], "Al": [3.39]}, "guest_off_its_site_Å": 1.06, "largest_move_of_a_host_atom_Å": 0.47, "the_cell's_moment_μB": 1, "moment_on_the_guest_μB": 0.97, "highest_filled_orbital": {"eV": 0.63, "percent_on_the_guest": 97}, "lowest_empty_orbital": {"eV": 1.55, "percent_on_the_guest": 91}}}}, "HSE06": {"moments_and_shares": "Hirshfeld's and Voronoi's, in our DFT code", "nearest_atoms_of_the_replaced_atom_Å": {"As": [2.46, 2.46, 2.46, 2.46]}, "by_charge": {"0": {"nearest_atoms_Å": {"As": [2.76, 2.77, 2.78, 3.2], "Ga": [3.34, 3.35], "Al": [3.4]}, "guest_off_its_site_Å": 1.03, "largest_move_of_a_host_atom_Å": 0.47, "the_cell's_moment_μB": 1, "moment_on_the_guest_μB": 1.01, "highest_filled_orbital": {"eV": -0.34, "percent_on_the_guest": 16}, "lowest_empty_orbital": {"eV": 2.17, "percent_on_the_guest": 9}}}}, "DD-RSH-CAM": {"moments_and_shares": "Hirshfeld's and Voronoi's, in our DFT code", "nearest_atoms_of_the_replaced_atom_Å": {"As": [2.46, 2.46, 2.46, 2.46]}, "by_charge": {"+1": {"nearest_atoms_Å": {"As": [2.79, 2.79, 2.83, 3.03], "Al": [3.42]}, "guest_off_its_site_Å": 0.85, "largest_move_of_a_host_atom_Å": 0.79, "the_cell's_moment_μB": 0, "moment_on_the_guest_μB": 0.9, "highest_filled_orbital": {"eV": -0.47, "percent_on_the_guest": 6}, "lowest_empty_orbital": {"eV": 0.37, "percent_on_the_guest": 11}}, "0": {"nearest_atoms_Å": {"As": [2.77, 2.77, 2.78, 3.17], "Ga": [3.34, 3.36], "Al": [3.4]}, "guest_off_its_site_Å": 1.03, "largest_move_of_a_host_atom_Å": 0.48, "the_cell's_moment_μB": 1, "moment_on_the_guest_μB": 1.02, "highest_filled_orbital": {"eV": -0.36, "percent_on_the_guest": 10}, "lowest_empty_orbital": {"eV": 2.22, "percent_on_the_guest": 8}}}}}, "structure": {"host": {"relaxed_in": "r²SCAN", "relaxed_by": "our DFT code", "cell": {"a": 5.671}, "sites": [["Ga", "3c", 0, 0.5, 0.5], ["Al", "1a", 0, 0, 0], ["As", "4e", 0.2498, 0.2498, 0.2498]], "starting_structure": "an ordered model of a disordered alloy, made by putting other elements into a structure from the Materials Project or the Crystallography Open Database and relaxing it with the learned potential PET-OMat"}, "defect_in_r²SCAN": {"supercell_vectors_Å": [[-5.671, -5.671, 5.671], [-5.671, 5.671, 5.671], [-5.671, 0.0, -11.342]], "the_16_nearest_atoms_from_the_guest_by_charge_Å": {"+1": [["As", 0.75, -2.49, -0.79], ["As", 0.76, 0.78, 2.49], ["As", -2.48, 0.8, -0.81], ["Ga", 2.12, -0.9, -2.16], ["Ga", 2.12, 2.17, 0.9], ["Al", -0.93, 2.18, -2.18], ["As", -2.01, -2.01, 1.99], ["As", 3.39, 0.66, -0.64], ["As", 0.61, 0.66, -3.41], ["As", 0.62, 3.43, -0.67], ["Ga", 2.09, -3.73, 0.82], ["Al", -0.85, 2.11, 3.71], ["Ga", 2.09, -0.82, 3.73], ["Al", -0.86, -3.72, -2.13], ["Ga", -3.74, -0.82, -2.13], ["Ga", -3.77, 2.1, 0.78]], "0": [["As", 0.97, 1.01, 2.38], ["As", 0.96, -2.38, -1.02], ["As", -2.36, 1.03, -1.04], ["As", -1.86, -1.87, 1.82], ["Ga", 2.25, 2.32, 0.71], ["Ga", 2.27, -0.73, -2.31], ["Al", -0.75, 2.33, -2.33], ["As", 3.55, 0.83, -0.82], ["As", 0.79, 0.83, -3.58], ["As", 0.79, 3.61, -0.86], ["Ga", 2.26, -0.64, 3.55], ["Ga", 2.26, -3.57, 0.62], ["Al", -0.68, 2.3, 3.53], ["Al", -0.68, -3.55, -2.32], ["Ga", -3.57, -0.62, -2.31], ["Ga", -3.6, 2.28, 0.59]]}}}, "notes": {"on all the methods": ["Charges from +2 to −3 were calculated, in a supercell of 48 atoms whose images lie 9.8 Å apart. There, at one mean-value k-point, away from Γ, VASP relaxed 71 defect structures with PBEsol, and then, with r²SCAN, the best at each charge that the defect held. A relaxation stops, often at its first step in the second functional, once it is predicted to gain under 4 meV more in the first or 8 meV in the second (16 after its first step), and that gain is counted. One that runs out of steps may have up to 50 meV left. The size correction (after Kumagai and Oba) uses a static permittivity of 12.6. Of the structures in PBEsol, 36 began from random distortions, at charges of +1, 0 and −1. Where PBEsol left other forms near the best there, the lowest few were relaxed in r²SCAN too. Last, four in PBEsol began from the best structure of a nearby charge. That stage found no clearly lower state that is counted. Since the first supercell's size can decide between close structures, four more of them, at charges of +1 and 0, were relaxed in r²SCAN in a larger one too. No clearly lower state came of that.", "Only the nearest neighbours are listed, so longer bonds may be left out.", "Every value leaves out spin–orbit coupling, which in r²SCAN narrows the host's gap by 0.10 eV (8%).", "The host was relaxed with its symmetry kept. On a coarser k-mesh that both codes took, VASP's gap with the supercell's PAW files differs from our DFT code's in HSE06 by −0.017 eV (−1.0%), and in DD-RSH-CAM by −0.084 eV (−4.5%). The conduction-band bottom is set by our DFT code's gap, so depths below it from VASP's cells would change by as much against VASP's own.", "DD-RSH-CAM's share of exact exchange comes from the electronic permittivity in r²SCAN, and wasn't made self-consistent. Fitted to the screening in the random-phase approximation on r²SCAN's bands, its inverse range is 1.20 Å⁻¹.", "The search can still miss a lower structure. In 91 settled defects of a random sample, twelve further random starting structures at each charge that they held lowered the least energy at some Fermi level by over 0.1 eV in 11, in r²SCAN's first supercell. The median of those falls was 0.4 eV (17% of the gap), and the largest 1.9 eV. Counting unstable charges too, 27 of 424 states fell by over 0.1 eV. This record's values include no such further random structures.", "To scale any error here, 0.1 eV is 6% of this crystal's gap in HSE06. The tests and other runs of ours that the methods' notes cite mostly used earlier builds of the programs."], "on r²SCAN": ["At a charge of −3, HSE06's search found another spin lower, by up to 0.70 eV. That may not have been run or counted in r²SCAN, so its energy there may be too high, and a level wrong or missing.", "Aligned by the mean electrostatic potential, HSE06's valence-band top lies 0.18 eV below r²SCAN's, and its conduction-band bottom 0.21 eV above r²SCAN's, whose gap is 1.28 eV with the supercell's settings. Unless it is said below, a deep level stays put while those edges move, so its depth changes by that edge's shift.", "With r²SCAN, VASP also relaxed the states that are stable or nearly so in a larger supercell, of 96 atoms whose images lie 13.9 Å apart, and corrected them likewise. That changed their energies by −0.13 eV at +1, −0.03 eV at 0 and +0.05 eV at −1. In that cell they and the perfect crystal were last relaxed with four k-points in place of one, which by itself changed their energies by up to 0.16 eV. The results include those changes, while the structures and the relaxation that follows a capture are the first cell's. Any other charge takes the change of the nearest one that was repeated. Counting from the valence-band top, the first cell alone gave (+1/0) at 0.17 eV.", "No negative state was found to be stable in the gap (though the crossing (0/−1) lies only 0.36 eV inside the conduction band).", "At a charge of +1, it has 3 As at 2.72 Å, 2 Ga at 3.16 Å and 1 Al at 3.22 Å, where Ga had 4 As at 2.46 Å (of which 1 As is now 3.47 Å away), and lies 1.4 Å off the site. At a charge of 0, with one unpaired electron and 97% of the atoms' spin on one Ce, it has 4 As at 2.76 to 3.21 Å and 2 Ga at 3.32 Å, where Ga had 4 As at 2.46 Å, and lies 1.1 Å off the site.", "These energies put the crystal 3 meV per atom above its competing phases of other formulas, which is within the functional's error, so it is taken as level with them, which narrows the chemical potentials' range or fixes them.", "The atoms then move, by 3.9 amu^½ Å in mass-weighted distance, and give 0.17 eV to phonons. Of that relaxation, 0.02 eV is the correction for the cell's size, mostly for the ions' polarisation beyond it. The motion and its forces are only those within the cell. By the forces that set off that motion, the phonons' mean energy is 19 meV. Any error in HSE06's gap passes into these energies. This isn't the light of a transition within Ce's own d or f shells, which wasn't calculated. In our tests of an earlier version of this method in GaN, emission peaks were 0.15 to 0.9 eV too low, or 4 to 26% of its gap. In r²SCAN a larger supercell with four k-points makes the relaxation energy 35% lower. If the defect's level is nearly degenerate, those four can hide a real Jahn–Teller distortion, and that cell's value may itself be too low. Neither cell's value is known to be right. This capture's own is the first cell's, so it and the distance, Huang–Rhys factor, barrier and emission that go with it can't be trusted. The zero-phonon line doesn't depend on it.", "Where Ce has a partly filled d or f shell, its levels are less sure, since r²SCAN misplaces such a shell. Spin–orbit coupling is left out, though it is strong in the f shell of Ce.", "These numbers aren't settled, and are only for information. With the Fermi level at the valence-band top, the formation energy came out at 9.90 eV at a charge of −3.", "With the Fermi level at the valence-band top, the formation energy is 7.26 eV at a charge of −2. By these runs that charge is never stable, and in a larger cell the defect may not keep it.", "At a charge of +2, where it isn't stable, the last carriers may be the band's own, which only so small a cell holds near the defect.", "The chemical potentials rest on energies at 0 K in r²SCAN, by our DFT code, of the elements, the host and any competing phases, each relaxed within its symmetry and searched for lower magnetic states in small cells. Those phases were picked from lists of known and predicted crystals by earlier calculations and learned potentials' estimates, so one may have been missed. Unmeasured cells that seem to be only the host with a little of the guest weren't counted.", "The formation energy depends only on the difference between the two chemical potentials, and other pairs may give the same."], "on HSE06": ["Our DFT code then relaxed the perfect cell and seven of the defect's structures in HSE06, on the same lattice. The perfect cell's atoms hardly moved. The valence-band top and the gap of 1.67 eV are HSE06's by our DFT code for the crystal's own cell, whose atoms were relaxed likewise, but on a k-mesh and with its symmetry kept. That hardly changed the gap.", "At each structure's end our DFT code searched for a lower electronic state, with the net spin free. The atoms were held in that search, so it can miss a state that is lower only once they have moved. At a charge of +1 the state that counts is that search's, with opposed moments and no net spin, and lies 0.38 eV below the state with no net spin from which the search began, which is part of its gain on relaxing. At a charge of −3 the state that counts is that search's, with two unpaired electrons, and lies 0.70 eV below the state with no net spin from which the search began, which is part of its gain on relaxing.", "At a charge of +1 the defect was also relaxed from the structure and spin that it has in DD-RSH-CAM, which gave no clearly lower state that it holds tightly.", "With r²SCAN, VASP also relaxed the states that are stable or nearly so in a larger supercell, of 96 atoms whose images lie 13.9 Å apart, and corrected them likewise. That changed their energies by −0.13 eV at +1, −0.03 eV at 0 and +0.05 eV at −1. In that cell they and the perfect crystal were last relaxed with four k-points in place of one, which by itself changed their energies by up to 0.16 eV. HSE06 wasn't run in that cell, and its energies at those charges are given the same changes. Any other charge takes the change of the nearest one that was repeated.", "The defect is neutral at every Fermi level, with no level found in the gap. No positive state was found to be stable in the gap (though +1 misses by under 0.01 eV). No negative state was found to be stable in the gap.", "Counting from the valence-band top, the study from r²SCAN's energies, in the same gap, has (+1/0) at 0.26 eV.", "At a charge of 0, with one unpaired electron and 98% of the atoms' spin on one Ce, it has 4 As at 2.76 to 3.20 Å and 2 Ga at 3.35 Å, where Ga had 4 As at 2.46 Å, and lies 1.0 Å off the site.", "At a charge of +1 it can rearrange, but the best such structure that was found misses being stable by 0.00 eV where it comes nearest: it has 4 As at 2.81 to 2.90 Å, where Ga had 4 As at 2.46 Å, and lies 0.6 Å off the site, and one As atom has moved 0.8 Å away from the defect's site.", "The defect's own relaxation in HSE06 gained 0.25 eV at +2, 0.42 eV at +1, 0.01 eV at 0, 0.04 eV at −1, 0.03 eV at −2 and 0.73 eV at −3.", "Where Ce has a partly filled d or f shell, its levels are less sure, since its starting structures and spins come from semilocal functionals, and a hybrid too can misplace such a shell. Spin–orbit coupling is left out, though it is strong in the f shell of Ce."], "on DD-RSH-CAM": ["Our DFT code then relaxed the perfect cell and seven of the defect's structures in DD-RSH-CAM, on the same lattice. The perfect cell's atoms moved by up to 0.01 Å, which gained 0.01 eV, and the defect's structures were given the same moves beforehand. The valence-band top and the gap of 1.89 eV are DD-RSH-CAM's by our DFT code for the crystal's own cell, whose atoms were relaxed likewise, but on a k-mesh and with its symmetry kept. That widened the gap by 0.01 eV. DD-RSH-CAM's share of exact exchange falls from 100% at short range to 9% at long range, which is the inverse of the crystal's electronic permittivity, and is half way between at 0.4 Å.", "At each structure's end our DFT code searched for a lower electronic state, with the net spin free. The atoms were held in that search, so it can miss a state that is lower only once they have moved. At a charge of +1 the state that counts is that search's, with opposed moments and no net spin, and lies 0.49 eV below the state with no net spin from which the search began, which is part of its gain on relaxing. At a charge of −2 the state that counts is that search's, with one unpaired electron, and lies 0.15 eV below the state with three unpaired electrons from which the search began, which is part of its gain on relaxing. At a charge of −3 the state that counts is that search's, with two unpaired electrons, and lies 0.91 eV below the state with no net spin from which the search began, which is part of its gain on relaxing.", "At a charge of +1 the defect was also relaxed from the structure and spin that it has in HSE06, which gave no clearly lower state that it holds tightly.", "With r²SCAN, VASP also relaxed the states that are stable or nearly so in a larger supercell, of 96 atoms whose images lie 13.9 Å apart, and corrected them likewise. That changed their energies by −0.13 eV at +1, −0.03 eV at 0 and +0.05 eV at −1. In that cell they and the perfect crystal were last relaxed with four k-points in place of one, which by itself changed their energies by up to 0.16 eV. DD-RSH-CAM wasn't run in that cell, and its energies at those charges are given the same changes. Any other charge takes the change of the nearest one that was repeated.", "As the Fermi level rises through the gap, the defect's charge goes from +1 to 0. (+1/0) lies 0.03 eV above the valence-band top and 1.86 eV below the conduction-band bottom. No negative state was found to be stable in the gap (though the crossing (0/−1) lies only 0.29 eV inside the conduction band).", "Counting from the valence-band top, the study from r²SCAN's energies, in HSE06's gap of 1.7 eV, has (+1/0) at 0.26 eV.", "At a charge of +1, it has 4 As at 2.79 to 3.03 Å, where Ga had 4 As at 2.46 Å, and lies 0.8 Å off the site, and one As atom has moved 0.8 Å away from the defect's site. At a charge of 0, with one unpaired electron and 98% of the atoms' spin on one Ce, it has 4 As at 2.77 to 3.17 Å and 2 Ga at 3.35 Å, where Ga had 4 As at 2.46 Å, and lies 1.0 Å off the site.", "The defect's own relaxation in DD-RSH-CAM gained 0.28 eV at +2, 0.62 eV at +1, 0.02 eV at 0, 0.06 eV at −1, 0.20 eV at −2 and 1.05 eV at −3.", "Where Ce has a partly filled d or f shell, its levels are less sure, since its starting structures and spins come from semilocal functionals, and a hybrid too can misplace such a shell. Spin–orbit coupling is left out, though it is strong in the f shell of Ce.", "The level (+1/0) lies so near the valence-band top that the charge +1 may not be stable.", "The search can miss holes that are trapped on separate anions, and the hybrid was given a further start for them only where its notes say so, on one choice of atoms. So a state with several holes may lie lower than any here, by some tenths of an eV or more, which would move or add levels on the valence band's side."]}, "run_times": ["HSE06 single point, with a search for lower states, in our DFT code (48 atoms): 113 s on 8 vCPUs (AMD EPYC).", "HSE06 relaxation, with a search for lower states, in our DFT code, 8 runs (48 atoms): 70 to 2,483 s each on 8 vCPUs (AMD EPYC, Intel Xeon).", "HSE06 band edges of the host in our DFT code (8 atoms): 5 s on 16 vCPUs (AMD EPYC).", "HSE06 relaxation of the host's own cell in our DFT code (8 atoms): 14 s on 8 vCPUs (AMD EPYC).", "HSE06 band edges of the host in our DFT code (8 atoms): 12 s on 8 vCPUs (AMD EPYC).", "DD-RSH-CAM single point, with a search for lower states, in our DFT code (48 atoms): 141 s on 8 vCPUs (AMD EPYC).", "DD-RSH-CAM relaxation, with a search for lower states, in our DFT code, 8 runs (48 atoms): 105 to 3,547 s each on 8 vCPUs (AMD EPYC, Intel Xeon).", "DD-RSH-CAM band edges of the host in our DFT code (8 atoms): 8 s on 16 vCPUs (AMD EPYC).", "DD-RSH-CAM relaxation of the host's own cell in our DFT code (8 atoms): 29 s on 8 vCPUs (Intel Xeon).", "DD-RSH-CAM band edges of the host in our DFT code (8 atoms): 76 s on 8 vCPUs (Intel Xeon).", "HSE06 single point of a reference in our DFT code, 2 runs (1 to 4 atoms): 15 to 23 s each on 8 vCPUs (AMD EPYC).", "r²SCAN single point, with a search for lower states, in our DFT code, 3 runs (48 atoms): 27 to 140 s each on 8 vCPUs (AMD EPYC).", "r²SCAN single point of a reference in our DFT code, 2 runs (1 to 4 atoms): 4 to 6 s each on 8 vCPUs (AMD EPYC).", "G₀W₀ of the host in our DFT code (8 atoms): 9 s on 16 vCPUs (AMD EPYC).", "G₀W₀ of a doped supercell in our DFT code (48 atoms): 41 s on 16 vCPUs (AMD EPYC)."]}